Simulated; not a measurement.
{"formula": "Sc2HfS5", "space_group": "Cmcm", "property": "Seebeck coefficient against doping and temperature", "of": {"carriers": "electrons"}, "method": {"name": "Boltzmann equation at a constant relaxation time, on HSE06's bands with spin–orbit coupling, as our own script fitted them to its levels and r²SCAN's", "program": "The DFT code and BoltzTraP2 26.3.1", "known_error": "In our only tests with gaps over 1 eV in r²SCAN, on three oxides and TiCoSb, whose gaps reach 2.2 eV, it fell short of all 14 measured coefficients, typically by a third. Our checks add no k-points between the lines that a note describes, so a value can occasionally be off by several times what they show, above all where many bands cross near an edge, as in a supercell."}, "notes": ["Each mass is that of one parabolic band with as many electrons and the same conductivity or Seebeck coefficient.", "The values without an axis are for grains of all orientations side by side.", "While one sign of carrier conducts, the coefficient depends on how the relaxation time changes with energy, and not on its length. The second set of values has scattering in proportion to the density of states, which in doped crystals missed measurements by more, nearly always falling short, and sometimes had the wrong sign.", "Doping only moves the Fermi level in the static crystal's bands, which is crude at 10²¹ per cm³. Phonon drag and polarons are left out, and whether the crystal can be so doped or so heated isn't calculated.", "The remaining notes are on the crystal's structure and ground state.", "The gap in r²SCAN is typically 20 to 30% too narrow, by our tests."], "values": {"net_doping_per_cm3": [1e+18, 1e+19, 1e+20, 1e+21], "seebeck_coefficient_microvolt_per_K": {"300 K": [-517, -321, -146, -77], "600 K": [-647, -450, -263, -134], "900 K": [-731, -533, -340, -174]}, "seebeck_coefficient_with_scattering_by_density_of_states_microvolt_per_K": {"300 K": [-455, -259, -79, -5], "600 K": [-552, -355, -164, -39], "900 K": [-625, -427, -233, -81]}, "seebeck_coefficient_by_axis_microvolt_per_K": {"a": {"300 K": [-516, -320, -145, -79], "600 K": [-648, -450, -264, -131], "900 K": [-728, -530, -336, -168]}, "b": {"300 K": [-531, -335, -160, -72], "600 K": [-656, -458, -269, -127], "900 K": [-731, -533, -338, -167]}, "c": {"300 K": [-501, -304, -123, -82], "600 K": [-630, -433, -249, -162], "900 K": [-739, -541, -351, -202]}}, "conductivity_over_relaxation_time_1e18_per_ohm_m_s": {"300 K": [0.033, 0.32, 2.8, 15], "600 K": [0.022, 0.22, 2.0, 15], "900 K": [0.017, 0.17, 1.6, 14]}, "conductivity_over_relaxation_time_by_axis_1e18_per_ohm_m_s": {"a": {"300 K": [0.047, 0.46, 4.0, 22], "600 K": [0.031, 0.31, 2.9, 21], "900 K": [0.024, 0.24, 2.3, 19]}, "b": {"300 K": [0.03, 0.29, 2.7, 17], "600 K": [0.022, 0.22, 2.1, 16], "900 K": [0.017, 0.17, 1.7, 14]}, "c": {"300 K": [0.021, 0.21, 1.7, 5.5], "600 K": [0.012, 0.12, 1.1, 6.9], "900 K": [0.009, 0.09, 0.87, 7.4]}}, "fermi_level_above_the_conduction_band_bottom_eV": {"300 K": [-0.09, -0.03, 0.04, 0.18], "600 K": [-0.26, -0.14, -0.01, 0.15], "900 K": [-0.46, -0.28, -0.1, 0.12]}, "conductivity_mass_in_electron_masses": {"300 K": [0.87, 0.88, 1.0, 1.9], "600 K": [1.3, 1.3, 1.4, 1.9], "900 K": [1.7, 1.7, 1.7, 2.1]}, "seebeck_mass_in_electron_masses": {"300 K": [1.2, 1.2, 1.3, 2.7], "600 K": [1.6, 1.7, 1.8, 2.6], "900 K": [2.1, 2.1, 2.2, 2.5]}, "highest_power_factor_over_relaxation_time_1e10_W_per_m_K2_s": {"300 K": 8.8, "600 K": 26, "900 K": 41}, "doping_at_that_power_factor_per_cm3": {"300 K": 1e+21, "600 K": 1e+21, "900 K": 1e+21}, "seebeck_coefficient_at_that_power_factor_microvolt_per_K": {"300 K": -77, "600 K": -134, "900 K": -174}, "with_a_coefficient_of_at_least_100_microvolt_per_K": {"highest_power_factor_over_relaxation_time_1e10_W_per_m_K2_s": {"300 K": 6.0}, "doping_at_that_power_factor_per_cm3": {"300 K": 1e+20}, "seebeck_coefficient_at_that_power_factor_microvolt_per_K": {"300 K": -148}}, "gap_of_these_bands_eV": 2.35}, "structure": {"cell": {"a": 5.012, "b": 12.272, "c": 12.311}, "sites": [["Sc", "8f", 0, 0.1458, 0.0545], ["Hf", "4c", 0, 0.7997, 0.25], ["S", "4c", 0, 0.2482, 0.25], ["S", "8f", 0, 0.0474, 0.6216], ["S", "8f", 0, 0.3186, 0.5742]], "relaxed_in": "r²SCAN", "starting_structure": "a calculated one from the Alexandria database"}, "ground_state": {"method": "r²SCAN", "program": "dft", "energy_above_hull_meV_per_atom": 76, "magnetic_order": "none"}, "notes_on_the_results": {"notes": ["The bands are r²SCAN's, corrected by a fit to HSE06's own levels at 36 k-points. Near the edges the fit misses a point that is left out of it by about 8 meV, on average.", "The bands have a gap of 2.35 eV, against a gap of 1.75 eV in r²SCAN with spin–orbit coupling.", "The sums count the calculated bands' states within 1.2 eV of the band edges, with BoltzTraP2's limit on the Fermi function's argument (fd._FD_XMAX) set to 60. For the second set, our script finds the mean squared velocity at each energy in bins of 0.005 meV, on up to eight randomly shifted k-meshes.", "BoltzTraP2 interpolated the bands from 945 k-points that symmetry leaves distinct, and misses further points near the edges by about 2 meV. The crystal's lattice planes lie up to 12.3 Å apart, so each k-point near a band edge was put on a line of 16 across the zone, at right angles to those planes. As a check, the sums were repeated with lines of half as many, and with a Fourier series that is smoother from one line to the next, each time with other random shifts. That changes the given tables of Seebeck coefficients and conductivities by 1% or less, with a coefficient's size taken as at least 86 μV/K and at most 500.", "The highest power factor is sought among the dopings of 10¹⁷ to 10²¹ per cm³ that give the coefficient the carriers' own sign, and leave the Fermi level within 0.5 eV of the gap. At 300, 600 and 900 K it is still rising at one of those limits. At 300 K its coefficient is under 100 μV/K in size, so the carriers' own conduction of heat would leave a poor thermoelectric."]}, "run_times": {"this_property": ["r²SCAN+SOC single point with band energies, 7 runs (16 atoms, 24 k-points): from 15 s (bands at 8 k-points) to 77 s (bands at 55 k-points) on 16 vCPUs (Intel Xeon), summing to 5.3 min.", "Gaussian-process model of a hybrid's correction to the bands, 3 runs: 3 to 4 s each on 4 vCPUs (Intel Xeon), summing to 10 s.", "HSE06+SOC single point with band energies, 3 runs (16 atoms, 12 k-points, light settings): from 2.0 min (bands at 9 k-points) to 2.9 min (bands at 12 k-points) on 32 vCPUs (Intel Xeon), summing to 7.0 min.", "r²SCAN+SOC single point with band energies, 9 runs (16 atoms, 24 k-points): from 67 s (bands at 83 k-points) to 4.2 min (bands at 84 k-points) on 16 vCPUs (Intel Xeon), summing to 23 min.", "BoltzTraP2, band interpolation and Boltzmann transport, 3 runs (16 atoms, 14 bands): from 17 s (495 irreducible k-points) to 26 s (945 irreducible k-points) on 4 vCPUs (AMD EPYC), summing to 62 s.", "Together these used 11 vCPU-hours."]}}